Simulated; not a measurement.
{"formula": "C18H16", "space_group": "P2_1/c", "property": "electric field gradients and quadrupole couplings", "method": {"name": "r²SCAN+rVV10", "program": "dft", "known_error": "In our tests on 74 crystals, 83 quadrupole couplings of various elements lay typically 10% from the measured ones, and within 25% four times in five, though small ones can be far off."}, "notes": ["The gradients are for atoms at rest. Vzz is the tensor's principal value of largest size. A coupling is the size of eQVzz/h, for the isotope's tabulated quadrupole moment Q (Stone, IAEA, INDC(NDS)-0833, 2021). A site's number counts its element's sites in the structure's order.", "Our tests had no ²H. Where water or a CH₃, NH₃ or NH₄ group turns, a measured coupling is an average, and can be far smaller."], "caution": "The crystal's structure or ground state is in some doubt; see the notes after the results.", "values": {"sites": {"C1": {"Vzz_1e21_V_per_m2": 2.9, "asymmetry": 0.34}, "C2": {"Vzz_1e21_V_per_m2": 2.89, "asymmetry": 0.35}, "C3": {"Vzz_1e21_V_per_m2": 2.68, "asymmetry": 0.41}, "C4": {"Vzz_1e21_V_per_m2": 2.89, "asymmetry": 0.24}, "C5": {"Vzz_1e21_V_per_m2": 2.96, "asymmetry": 0.15}, "C6": {"Vzz_1e21_V_per_m2": 2.92, "asymmetry": 0.11}, "C7": {"Vzz_1e21_V_per_m2": 3.09, "asymmetry": 0.09}, "C8": {"Vzz_1e21_V_per_m2": 3.1, "asymmetry": 0.11}, "C9": {"Vzz_1e21_V_per_m2": 2.82, "asymmetry": 0.21}, "H1": {"Vzz_1e21_V_per_m2": 2.78, "asymmetry": 0.07, "Vzz_axis": "towards a neighbouring C", "isotope": "2H", "quadrupole_coupling_size_MHz": 0.192, "highest_NQR_line_MHz": 0.147}, "H2": {"Vzz_1e21_V_per_m2": 2.77, "asymmetry": 0.08, "Vzz_axis": "towards a neighbouring C", "isotope": "2H", "quadrupole_coupling_size_MHz": 0.192, "highest_NQR_line_MHz": 0.147}, "H3": {"Vzz_1e21_V_per_m2": 2.79, "asymmetry": 0.07, "Vzz_axis": "towards a neighbouring C", "isotope": "2H", "quadrupole_coupling_size_MHz": 0.193, "highest_NQR_line_MHz": 0.148}, "H4": {"Vzz_1e21_V_per_m2": 2.85, "asymmetry": 0.07, "Vzz_axis": "towards a neighbouring C", "isotope": "2H", "quadrupole_coupling_size_MHz": 0.197, "highest_NQR_line_MHz": 0.151}, "H5": {"Vzz_1e21_V_per_m2": 2.85, "asymmetry": 0.07, "Vzz_axis": "towards a neighbouring C", "isotope": "2H", "quadrupole_coupling_size_MHz": 0.197, "highest_NQR_line_MHz": 0.151}, "H6": {"Vzz_1e21_V_per_m2": 2.84, "asymmetry": 0.06, "Vzz_axis": "towards a neighbouring C", "isotope": "2H", "quadrupole_coupling_size_MHz": 0.196, "highest_NQR_line_MHz": 0.15}, "H7": {"Vzz_1e21_V_per_m2": 2.89, "asymmetry": 0.05, "Vzz_axis": "towards a neighbouring C", "isotope": "2H", "quadrupole_coupling_size_MHz": 0.199, "highest_NQR_line_MHz": 0.152}, "H8": {"Vzz_1e21_V_per_m2": 2.9, "asymmetry": 0.06, "Vzz_axis": "towards a neighbouring C", "isotope": "2H", "quadrupole_coupling_size_MHz": 0.2, "highest_NQR_line_MHz": 0.153}}}, "structure": {"cell": {"a": 14.135, "b": 7.121, "c": 6.183, "beta": 95.5}, "sites": [["C", "4e", 0.0138, 0.0214, 0.1056], ["C", "4e", 0.104, 0.5276, 0.7138], ["C", "4e", 0.132, 0.0231, 0.4216], ["C", "4e", 0.2258, -0.0003, 0.5347], ["C", "4e", 0.2451, 0.0794, 0.7423], ["C", "4e", 0.3009, 0.5892, 0.9411], ["C", "4e", 0.3362, 0.0791, 0.8485], ["C", "4e", 0.3915, 0.5908, 0.0482], ["C", "4e", 0.4101, 0.504, 0.2499], ["H", "4e", 0.0345, 0.6018, 0.3029], ["H", "4e", 0.0815, 0.1008, 0.5097], ["H", "4e", 0.1523, 0.604, 0.6187], ["H", "4e", 0.1876, 0.1469, 0.817], ["H", "4e", 0.2888, 0.6554, 0.783], ["H", "4e", 0.3491, 0.1451, 1.0068], ["H", "4e", 0.4486, 0.6589, 0.9733], ["H", "4e", 0.4821, 0.5027, 0.3283]], "relaxed_in": "r²SCAN+rVV10", "starting_structure": "a measured one from the Crystallography Open Database"}, "ground_state": {"method": "r²SCAN+rVV10", "program": "dft", "energy_above_hull_meV_per_atom": 165, "magnetic_order": "none"}, "notes_on_the_results": {"notes": ["The remaining notes are on the crystal's structure and ground state.", "In our tests on crystals of molecules, so narrow a gap in r²SCAN+rVV10 was typically 25 to 40% narrower than HSE06's, which may itself be too narrow."]}, "run_times": {"this_property": ["r²SCAN+rVV10 single point with electric field gradients (68 atoms, 72 k-points): 8 s on 16 vCPUs (AMD EPYC)."]}}